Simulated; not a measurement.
{"formula": "Cs2NiCrS4", "space_group": "Fddd", "property": "orbital make-up of the electronic states", "method": {"name": "r²SCAN+rVV10, with Löwdin's projections of the states", "program": "our DFT code", "known_error": "In our tests on 61 crystals, our DFT code and VASP agreed within 0.05 eV on a centre and 1 point on a share nine times in ten, but another choice of orbitals often changes a share by 10 to 60% of itself, and typically moves a centre by 0.1 eV, or by 0.3 for an early metal's d and 0.7 for a metal's p."}, "notes": ["Our DFT code projects the states on free atoms' orbitals, made orthogonal by Löwdin's method, and our own script averages over energy, so counts and shares are approximate.", "A shell's centre is the mean energy of the middle 80% of its filled states, over all its element's atoms, and its marks are the means around their 10% and 90% points. Its count includes its share of the bonds, so a formally empty shell has one too.", "Energies are from the valence-band top, and states are counted down to −12 eV, or −17 for Cs 5p, Cr 3d and S 3p. A shell may have gaps between its marks, so its centre is a mean and needn't be a level. Weight in a distant band can pull a mark far out, and the centre too.", "The shares of the highest filled and the lowest empty state are means over any states that are degenerate with them. Those within 0.3 eV can differ, since a flatter band nearby can outweigh that state.", "The rest of the states lies in shells that aren't named, such as most elements' outer s, or in no orbital, as between the atoms. Most metals' empty p shells aren't projected on, so their neighbours' counts and shares take in part of that weight.", "The empty d shell of Cs isn't projected on, so the other atoms' shares take in part of that weight.", "These states are calculated without spin–orbit coupling, which would split Cs 5p.", "The remaining notes are on the crystal's structure and ground state.", "r²SCAN's large moments can open a gap in a chalcogenide or pnictide of Fe, Co or Ni that is really a metal, as FeSe is, though a real gap may also be over twice as wide.", "r²SCAN+rVV10 can choose the wrong magnetic order, or give one to a crystal that really has none."], "values": {"filled_shells": {"Cs 5p": {"electrons_per_atom": 6.0, "centre_eV": -8.71, "lower_mark_eV": -8.9, "upper_mark_eV": -8.2}, "Ni 3d": {"electrons_per_atom": 8.7, "centre_eV": -1.91, "lower_mark_eV": -4.1, "upper_mark_eV": -0.4}, "Cr 3d": {"electrons_per_atom": 5.1, "centre_eV": -3.23, "lower_mark_eV": null, "upper_mark_eV": -1.0}, "S 3p": {"electrons_per_atom": 4.7, "centre_eV": -3.44, "lower_mark_eV": -4.8, "upper_mark_eV": -1.0}}, "shares_within_0.3_eV_of_the_valence_band_top_percent": {"S 3p": 50, "Ni 3d": 40, "Cr 3d": 6, "the rest": 4}, "shares_within_0.3_eV_of_the_conduction_band_bottom_percent": {"Cr 3d": 51, "S 3p": 36, "Ni 3d": 7, "the rest": 6}, "shares_of_the_highest_filled_state_percent": {"S 3p": 55, "Ni 3d": 38, "Cr 3d": 4, "the rest": 3}, "shares_of_the_lowest_empty_state_percent": {"Cr 3d": 48, "S 3p": 28, "Ni 3d": 12, "the rest": 12}}, "structure": {"origin_choice": 2, "cell": {"a": 5.221, "b": 13.986, "c": 23.861}, "sites": [["Cs", "16g", 0.125, 0.125, 0.4469], ["Ni", "8a", 0.125, 0.125, 0.125], ["Cr", "8b", 0.125, 0.125, 0.625], ["S", "32h", 0.1139, 0.2876, 0.9258]], "relaxed_in": "r²SCAN+rVV10", "starting_structure": "a calculated one from the Alexandria database"}, "ground_state": {"method": "r²SCAN+rVV10", "program": "our DFT code", "energy_above_hull_meV_per_atom": 40, "magnetic_order": "ferrimagnetic"}, "notes_on_the_results": {"notes": ["Part of Cr 3d lies far down, among the s bands, which pull its lower mark down to −6.7 eV, so that isn't given as a value.", "The highest energy at which Cs 5p holds most of the states is −8.46 eV, and the next band begins 2.90 eV above that."]}, "run_times": {"this_property": ["Our DFT code, r²SCAN+rVV10 single point with density of states (16 atoms, 6×6×6 k-mesh, 12×12×12 k-mesh for the density of states, spin-polarised): 5.1 min on 16 vCPUs (Intel Xeon)."]}}